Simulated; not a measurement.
{"formula": "LiMnAs", "space_group": "P4/nmm", "property": "lattice thermal conductivity", "of": {"temperature_K": 300}, "method": {"name": "the phonons' Boltzmann equation with three-phonon, four-phonon and isotope scattering but none by spins, and wave-like tunnelling between branches, on forces from r²SCAN", "program": "The DFT code, phono3py 4.13 and FourPhonon 1.3, with our own scripts for the force constants", "known_error": "In our test of r²SCAN near 300 K on 44 crystals that are bonded in three dimensions, it lay typically 13% above single crystals' measured values and 50% above polycrystals', and one in ten was off by a factor of 2. None of those was a metal or a magnet, or held hydrogen."}, "notes": ["The conductivity is a mean over directions, for the perfect lattice as it is at 0 K, whether or not that survives to this temperature.", "The force constants were fitted to the forces in 54 randomly displaced supercells, with Born charges found by perturbation theory with PBEsol+U, on the crystal as relaxed in that, with a U of 3.9 eV on Mn.", "The forces are those of the antiferromagnetic state that was calculated, at 0 K. Heat that the spins carry is left out, and so is their scattering of phonons. That scattering would lower the lattice's part, above all where the spins are disordered. In our test at 300 K, MnF₂, MnO and MnTe, and NiO and Fe₂O₃ with a U, came out at 0.7 to 1.4 times their measured conductivities, but Cr₂O₃ at 3.4 times.", "The strongest bonds set the cubic forces' share, which says little of a loosely held atom.", "The carriers' medians are weighted by the heat that each mode carries, and that of the free path needn't be the product of the other two. These medians follow whichever modes still carry the heat, so more scattering can raise them.", "Branches are counted from the lowest at each wavevector.", "The phonons' mesh has 2,025 wavevectors, and a listed mode's share of the heat is that of all its equivalent wavevectors together. The modes nearest Γ also stand for the longer waves that the mesh misses, so their shares, and those of the lowest frequencies, depend on the mesh.", "Tunnelling between branches is in the conductivity, and is left out of the shares of the heat and of the medians.", "The grains' walls are taken to scatter every phonon. The values by axis within one grain include tunnelling.", "The heat capacity and the diffusivity too are the vibrations' alone.", "Wavevectors q are in the reciprocal axes of the conventional cell.", "The remaining notes are on the crystal's structure and ground state.", "r²SCAN can choose the wrong magnetic order, or give one to a crystal that really has none."], "caution": "The crystal's structure or ground state is in some doubt; see the notes after the results.", "values": {"conductivity_W_per_m_K": 9.2, "conductivity_by_axis_W_per_m_K": {"a": 11, "b": 11, "c": 6.3}, "isotopically_pure_conductivity_W_per_m_K": 9.3, "conductivity_in_100_nm_grains_W_per_m_K": 5.6, "conductivity_by_axis_within_one_100_nm_grain_W_per_m_K": {"a": 6.9, "b": 6.9, "c": 2.9}, "frequency_below_which_heat_is_carried_in_100_nm_grains_cm-1": {"50%": 85, "90%": 227}, "percent_of_heat_by_the_lowest_three_branches_in_100_nm_grains": 63, "lattice_thermal_diffusivity_mm2_per_s": 4.4, "isochoric_heat_capacity_MJ_per_m3_K": 2.08, "heat_carriers": {"median_free_path_nm": 43, "median_speed_km_per_s": 2.6, "median_lifetime_ps": 17, "percent_of_heat_capacity_that_carries_half_the_heat": 1.4}, "frequency_below_which_heat_is_carried_cm-1": {"50%": 60, "90%": 176}, "percent_of_heat_by_frequency_cm-1": {"0 to 50": 40, "50 to 100": 33, "100 to 150": 14, "150 to 200": 6, "200 to 250": 2, "250 to 300": 3, "over 300": 2}, "percent_of_heat_by_branch": {"1": 23, "2": 23, "3": 30, "4": 6, "5": 5, "6": 0, "7 to 18": 12}, "modes_that_carry_the_most_heat": [{"branch": 3, "at": "q = (1/15, 0, 0)", "equivalent_wavevectors": 4, "frequency_cm-1": 26, "speed_km_per_s": 4.8, "lifetime_ps": 110, "percent_of_heat": 3.6}, {"branch": 3, "at": "q = (0, 0, 1/9)", "equivalent_wavevectors": 2, "frequency_cm-1": 28, "speed_km_per_s": 4.5, "lifetime_ps": 200, "percent_of_heat": 3.5}, {"branch": 2, "at": "q = (1/15, 0, 1/9)", "equivalent_wavevectors": 8, "frequency_cm-1": 24, "speed_km_per_s": 2.8, "lifetime_ps": 130, "percent_of_heat": 2.9}, {"branch": 3, "at": "q = (1/15, 1/15, 0)", "equivalent_wavevectors": 4, "frequency_cm-1": 35, "speed_km_per_s": 4.6, "lifetime_ps": 88, "percent_of_heat": 2.3}, {"branch": 1, "at": "q = (1/15, 1/15, 1/9)", "equivalent_wavevectors": 8, "frequency_cm-1": 27, "speed_km_per_s": 2.8, "lifetime_ps": 130, "percent_of_heat": 2.3}, {"branch": 2, "at": "q = (1/15, 0, 0)", "equivalent_wavevectors": 4, "frequency_cm-1": 15, "speed_km_per_s": 2.9, "lifetime_ps": 190, "percent_of_heat": 2.2}, {"branch": 1, "at": "q = (1/15, 0, 0)", "equivalent_wavevectors": 4, "frequency_cm-1": 15, "speed_km_per_s": 2.8, "lifetime_ps": 190, "percent_of_heat": 2.2}, {"branch": 3, "at": "q = (1/15, 0, 1/9)", "equivalent_wavevectors": 8, "frequency_cm-1": 37, "speed_km_per_s": 4.5, "lifetime_ps": 37, "percent_of_heat": 2.0}], "heat_capacity_weighted_anharmonic_linewidth_percent_of_frequency": 1.3, "cubic_forces_at_classical_thermal_displacements_percent_of_harmonic": 23, "four_phonon_percent_of_heat_carrying_phonons_scattering": 8, "tunnelling_percent_of_conductivity": 1}, "structure": {"origin_choice": 2, "cell": {"a": 4.218, "c": 6.122}, "sites": [["Li", "2a", 0.75, 0.25, 0], ["Mn", "2b", 0.75, 0.25, 0.5], ["As", "2c", 0.25, 0.25, 0.2617]], "relaxed_in": "r²SCAN", "starting_structure": "a measured one from the Crystallography Open Database"}, "ground_state": {"method": "r²SCAN", "program": "dft", "energy_above_hull_meV_per_atom": 0, "magnetic_order": "antiferromagnetic"}, "notes_on_the_results": {"notes": ["The conductivity would be 11% higher without four-phonon scattering, and 3% lower in the relaxation-time approximation.", "Our own correction for the longest sound waves, which phono3py's mesh samples poorly, gives 11% of the conductivity.", "By the fitted force constants, the lowest optical mode at Γ is 115 cm⁻¹, moving the atoms mostly perpendicular to c, with 67% of its kinetic energy on As and 32% on Mn; and the lowest mode of the waves that double the cell, at Z, is 57 cm⁻¹, moving the atoms mostly perpendicular to c, with 50% of its kinetic energy on As and 49% on Mn. A mode can be low because its atoms are heavy, so these shares needn't show which atom is held most loosely.", "A separate calculation of its harmonic spectrum, by frozen waves, found no imaginary mode at its own wavevectors.", "The remaining notes are on the crystal's structure and ground state.", "Without a U, the gap in r²SCAN of a compound with moments on an open d shell can be several times too narrow."]}, "run_times": {"this_property": ["Drawing of randomly displaced supercells: 1 s on 4 vCPUs (AMD EPYC).", "r²SCAN single point, 58 runs (spin-polarised): from 15 s (36 atoms, 12 k-points) to 72 s (60 atoms, 18 k-points) on 16 vCPUs, summing to 25 min.", "PBEsol+U single point, 2 runs (12 atoms, spin-polarised): 8 s (50 k-points) and 10 s (243 k-points) on 4 vCPUs (AMD EPYC).", "PBEsol+U relaxation (12 atoms, 50 k-points, spin-polarised, 6 steps): 14 s on 4 vCPUs (AMD EPYC).", "PBEsol+U single point with band energies, 2 runs (12 atoms, 243 k-points, spin-polarised): 14 s (bands at 6 k-points) and 23 s (bands at 41 k-points) on 4 vCPUs (AMD EPYC).", "PBEsol+U DFPT permittivity and Born charges with their ground state (12 atoms, 100 k-points, further k-points of its own for the field's response, spin-polarised): 46 s on 16 vCPUs (Intel Xeon).", "phono3py and FourPhonon, phonon Boltzmann transport with three-phonon scattering and randomly sampled four-phonon processes, after a fit of force constants to given forces (6 atoms, 2,025 three-phonon q-points): 13 min on 16 vCPUs (AMD EPYC).", "Together these used 11 vCPU-hours."]}}